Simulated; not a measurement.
{"formula": "Ca2Pt6AlB", "space_group": "R-3m", "property": "electric field gradients and quadrupole couplings", "method": {"name": "r²SCAN", "program": "dft", "known_error": "These runs use's own PAW data, which differ from the ground state's."}, "notes": ["The gradients are for atoms at rest. Vzz is the tensor's principal value of largest size. A coupling is the size of eQVzz/h, for the isotope's tabulated quadrupole moment Q (Stone, IAEA, INDC(NDS)-0833, 2021).", "Spin–orbit coupling is left out, which can move the gradients at and beside Pt. In our tests it moved some heavy elements' by next to nothing, and Bi's in Bi₂Se₃ by over half.", "We haven't compared a gradient at Pt with measurement, so the known error doesn't cover it."], "caution": "Some of these results are doubtful; see the notes after them.", "values": {"sites": {"Ca": {"Vzz_1e21_V_per_m2": 1.29, "asymmetry": 0.0, "isotope": "43Ca", "quadrupole_coupling_size_MHz": 1.28, "highest_NQR_line_MHz": 0.273}, "Pt": {"Vzz_1e21_V_per_m2": -25.3, "asymmetry": 0.1, "Vzz_axis": "at 22° to its shortest bond (to B)"}, "Al": {"Vzz_1e21_V_per_m2": -4.62, "asymmetry": 0.0, "isotope": "27Al", "quadrupole_coupling_size_MHz": 16.4, "highest_NQR_line_MHz": 4.91}, "B": {"Vzz_1e21_V_per_m2": -0.34, "asymmetry": 0.0, "isotope": "11B", "quadrupole_coupling_size_MHz": 0.332, "highest_NQR_line_MHz": 0.166}}}, "structure": {"cell": {"a": 5.638, "c": 19.224}, "sites": [["Ca", "6c", 0, 0, 0.2898], ["Pt", "18h", 0.1593, 0.8407, 0.103], ["Al", "3a", 0, 0, 0], ["B", "3b", 0, 0, 0.5]], "relaxed_in": "r²SCAN", "starting_structure": "a calculated one from the Alexandria database"}, "ground_state": {"method": "r²SCAN", "program": "dft", "energy_above_hull_meV_per_atom": 91, "magnetic_order": "none"}, "notes_on_the_results": {"notes": ["Among the atoms of Pt, Vzz lies along 3 different directions.", "By Löwdin's projections in the DFT code, Pt's d orbitals hold 9.02 electrons, and dxy + dx²−y² − (dxz + dyz)/2 − dz² is +0.25, with z along the axis of Vzz. These counts move charge from anions to cations, so they compare only between sites with like neighbours, and to about 0.03 electron. A positive imbalance makes Vzz more positive, but uneven p orbitals, which aren't counted, often outweigh it.", "The gradient at Pt is what is left of large parts that cancel.", "At Ca, Al and B, a coarser mesh of k-points may change the gradient by up to a quarter, or by 0.04 × 10²¹ V/m² where it is small."]}, "run_times": {"this_property": ["r²SCAN single point with electric field gradients (10 atoms, 2,560 k-points): 2.1 min on 4 vCPUs (Intel Xeon).", "r²SCAN single point with electric field gradients on a coarser k-mesh as a check (10 atoms, 11×11×11 k-mesh): 79 s on 4 vCPUs (Intel Xeon).", "r²SCAN single point (10 atoms, 675 k-points): 51 s on 4 vCPUs (Intel Xeon).", "Together these used 17 vCPU-minutes."]}}